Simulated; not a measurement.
{"formula": "CaMgAg4", "space_group": "P6/mmm", "property": "optical response and colour of a metal", "method": {"name": "r²SCAN", "program": "dft", "known_error": "In our tests on 21 metals, its reflectance near 633 nm missed the measured one by 4 percentage points in the median, but by 19 to 28 in copper, TiN and AuAl₂, and in an earlier test by 38 in VN."}, "notes": ["The spectrum is that of independent particles, without local fields or spin–orbit coupling. The free electrons' damping isn't calculated, but taken as 0.1 eV. The transitions between bands are smeared by 0.1 eV, and their lifetimes, which would smooth peaks and dips, are left out.", "A reflectance is a flat surface's at normal incidence, and the colour is that of its mirror reflection in daylight. They and ε are means over polarisations. The film is free-standing and has that mean ε, and the sunlight is AM1.5G. The sphere is far smaller than the wavelength, and a value for a range is a mean over photon energy.", "r²SCAN puts the filled d bands of Ag too high, so any transitions from them begin too low, in a true metal by some tenths of an eV.", "The lowest plasmon is taken as the first energy at which ε₁ rises through zero with an ε₂ under 2, or under 5 if that zero is sharp. The strongest peak of energy loss can lie far higher. Over 8 eV ε₁ often grazes zero, so the plasmon can be many eV wide, and another zero could have counted. Its energy hasn't been tested against measurement."], "structure": {"cell": {"a": 4.685, "c": 6.695}, "sites": [["Ca", "1a", 0, 0, 0], ["Mg", "1b", 0, 0, 0.5], ["Ag", "4h", "1/3", "2/3", 0.285]], "relaxed_in": "r²SCAN", "starting_structure": "a calculated one from the Alexandria database"}, "values": {"unscreened_plasma_energy_of_free_electrons_eV": 7.1, "least_unscreened_plasma_energy_over_polarisations_eV": 5.64, "polarisation_of_plasmon_and_onset": "across c", "lowest_plasmon_eV": 8.37, "interband_onset_eV": null, "reflectance_percent": {"450 nm": 85, "550 nm": 87, "633 nm": 88, "650 nm": 87}, "permittivity_at_633_nm": {"ε1": -19, "ε2": 9.0}, "interband_ε2": {"0.5 eV": 17, "0.75 eV": 27, "1 eV": 15, "1.25 eV": 9.9, "1.5 eV": 20, "2 eV": 7.5, "3 eV": 1.6, "5 eV": 3.4}, "plasmonic_quality_−ε1/ε2_at_633_nm": 2.1, "colour_CIELAB": {"L*": 95, "a*": -1, "b*": 2, "C*": 2}, "sunlight_absorbed_by_an_opaque_piece_percent": 17, "daylight_through_a_10_nm_film_percent": 41, "width_of_hyperbolic_range_eV": 0.0, "absorption_of_a_small_sphere_in_water_um2_per_um3": {"400 to 700 nm": 44, "700 to 1350 nm": 2.3}, "mean_interband_ε2_from_800_to_2500_nm": 19}, "ground_state": {"method": "r²SCAN", "program": "dft", "energy_above_hull_meV_per_atom": 78, "magnetic_order": "none"}, "notes_on_the_results": {"notes": ["The free electrons' plasma energy is 7.10 eV (7.7 across c and 5.6 along c). The plasmon is given for light polarised across c, where the crystal conducts best. That polarisation's ε₁ first rises through zero at 3.89 eV, but with an ε₂ of 2.9 that is too damped to count as a plasmon. With such a loss a zero counts only if its width is under a fifth of its energy, and this one's width is 1.15 eV. The lowest zero that is sharp, or has little loss, is the plasmon at 8.37 eV. By axis, the lowest plasmons are: none under 8 eV (a zero at 3.89 eV is too damped) across c and 7.42 eV (a zero at 1.12 eV is too damped) along c.", "Up to 8 eV, the mean ε₂ of the transitions between bands has local peaks of 27 at 0.7 eV, 20 at 1.5 eV and 3.7 at 5.3 eV. For light polarised across c, the ε₂ of the transitions between bands is already over 1 at 0.3 eV, the lowest energy that is looked at, so no onset is given. But it falls under 1 higher up. Counting only energies below 5 eV, it stays there longest from 2.42 eV, and that stretch ends at 3.09 eV. A clear window, in which it stays under 1 just above the plasmon, is looked for only where the plasmon lies under 5 eV.", "At 633 nm, by axis, ε is −17 + 2.7i across c and −22 + 22i along c. Depending on the polarisation, it reflects 93% across c and 77% along c, a contrast of 16 points.", "Between 0.5 and 5 eV, a small sphere of it in water absorbs with its most prominent peak at 3.00 eV, where its cross-section for each volume is 215 μm² per μm³ and ε is −3.6 + 1.1i for the polarisation that absorbs most. The sphere's plasmon needs ε₁ near −3.5 and a small ε₂.", "From 4.68 eV to 5.30 eV, ε₁ is negative for one polarisation and positive for another, and that is the widest of several such stretches. But to count as hyperbolic it has to be larger in size than ε₂ in both, and no such range is 0.05 eV wide. Within that stretch it comes nearest at 4.96 eV, where ε is −0.83 + 3.6i across c and 0.73 + 2.9i along c."]}, "run_times": {"this_property": ["r²SCAN single point with independent-particle optics (6 atoms, 567 k-points, 92 bands, k·p interpolation between the k-points): 60 s on 4 vCPUs (Intel Xeon)."]}}